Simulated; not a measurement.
{"formula": "YFeCoGe2", "space_group": "I-4m2", "property": "electric field gradients and quadrupole couplings", "method": {"name": "r²SCAN", "program": "dft", "known_error": "In our tests on 74 crystals, none a known magnet or with a U, 83 quadrupole couplings lay typically 10% from the measured ones, but small ones can be far off, and in four salts with nearly degenerate d orbitals Fe's Mössbauer splittings were mostly 1.6 to 3 times too large."}, "notes": ["The gradients are for atoms at rest. Vzz is the tensor's principal value of largest size. A coupling is the size of eQVzz/h, for the isotope's tabulated quadrupole moment Q (Stone, IAEA, INDC(NDS)-0833, 2021).", "The gradients are those of the magnetic state, whose order, uneven filling of the orbitals or slight distortion can give a site a gradient or an asymmetry that the structure's symmetry forbids. Where it makes a site's atoms differ, the largest is given. An NQR line leaves out the hyperfine field of that order, which would split it.", "The remaining notes are on the crystal's structure and ground state.", "r²SCAN puts the magnetic metals Cr, Fe and Co too low in energy beside many of their compounds, so one that has been made can seem unstable, most of all where that element is among its competing phases.", "r²SCAN can give a metal moments that are too large, or that the real one lacks, and can choose the wrong order."], "caution": "Some of these results are doubtful; see the notes after them.", "values": {"sites": {"Y": {"Vzz_1e21_V_per_m2": -1.48, "asymmetry": 0.0}, "Fe": {"Vzz_1e21_V_per_m2": -2.6, "asymmetry": 0.0}, "Co": {"Vzz_1e21_V_per_m2": 2.78, "asymmetry": 0.0, "Vzz_axis": "along c", "isotope": "59Co", "quadrupole_coupling_size_MHz": 28.3, "highest_NQR_line_MHz": 6.05}, "Ge": {"Vzz_1e21_V_per_m2": 6.69, "asymmetry": 0.3, "isotope": "73Ge", "quadrupole_coupling_size_MHz": 31.7, "highest_NQR_line_MHz": 5.24}}}, "structure": {"cell": {"a": 3.939, "c": 10.584}, "sites": [["Y", "2a", 0, 0, 0], ["Fe", "2c", 0, 0.5, 0.25], ["Co", "2d", 0, 0.5, 0.75], ["Ge", "4e", 0, 0, 0.3818]], "relaxed_in": "r²SCAN", "starting_structure": "a calculated one from the Open Quantum Materials Database"}, "ground_state": {"method": "r²SCAN", "program": "dft", "energy_above_hull_meV_per_atom": 45, "magnetic_order": "ferromagnetic"}, "notes_on_the_results": {"notes": ["By Löwdin's projections, Co's d orbitals hold 7.86 electrons, and dxy + dx²−y² − (dxz + dyz)/2 − dz² is +0.08, with z along the axis of Vzz. These counts move charge from anions to cations, so they compare only between sites with like neighbours, and to about 0.03 electron. A positive imbalance makes Vzz more positive, but uneven p orbitals, which aren't counted, often outweigh it.", "At Y, Fe and Ge, a coarser mesh of k-points may change the gradient by up to a quarter, or by 0.04 × 10²¹ V/m² where it is small."]}, "run_times": {"this_property": ["r²SCAN single point with electric field gradients (5 atoms, 5,400 k-points, spin-polarised): 41 s on 16 vCPUs (AMD EPYC).", "r²SCAN single point with electric field gradients (5 atoms, 2,304 k-points, spin-polarised): 1.9 min on 4 vCPUs (AMD EPYC).", "r²SCAN single point (5 atoms, 1,125 k-points, spin-polarised): 66 s on 4 vCPUs (AMD EPYC).", "Together these used 23 vCPU-minutes."]}}